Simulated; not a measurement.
{"title": "La dissolved in NiAl", "series": ["Guests in NiAl, on the Al site", "Guests in NiAl, on the Ni site", "La in intermetallic compounds, on a host atom's site"], "method": "Plane-wave PAW DFT in our DFT code, in a neutral periodic cell of the ideal crystal, of fixed size, at 0 K, with no zero-point energy or spin–orbit coupling. The learned potential PET-OMat-S 1.0 proposed starting structures, and gives none of the values. r²SCAN relaxed them with quicker settings: a 2×2×2 k-mesh, a smearing of 0.2 eV, coarser grids, larger cores for a host's late metals, and plane waves that fade out around 390 eV. r²SCAN's energies are single points at those structures, on a 6×6×6 mesh (interpolated from a coarser one) with that cutoff at 510 eV and a search for lower electronic and magnetic states, and are extrapolated from a smearing of 0.1 eV to none. PBEsol, RPBE and optB86b-vdW gave single points on the coarse mesh, with spin only where r²SCAN has moments and with those structures stretched to each one's own lattice, and take r²SCAN's correction for the mesh.", "definitions": "A solution energy is that of putting one guest atom in the crystal, and is positive where that costs energy. The guest comes from double hexagonal close-packed La. A removed host atom goes to a reservoir at either of two limits. Each is where the host meets that pure element (face-centred cubic Ni; face-centred cubic Al) or, if that comes first, where the other element's vacancies cost nothing. Each method has its own limits, which are named as in r²SCAN. These are outer bounds, which ignore antisites, the host's other compounds and any that the guest would form. A relaxation volume is by how much the defect would swell a free crystal, from the cell's pressure. The strain energy is roughly what that swelling would take off the solution energy, and hasn't been taken off. A route's highest saddle includes the making of any vacancy, and so is its activation energy in equilibrium, along its easiest direction. Routes and sites that aren't listed aren't compared, and may be lower.", "known_errors": "These solution energies haven't been checked against measurements. In compounds, activation energies were on average 51% off the measured ones, and 9 of 10 were too high. That misses our mark for the values. In tests, a final mesh 1.6 times as dense moved 9 solution energies by 0.03 eV on average (0.9% of their size, and 0.06 eV at most). Cells of twice the size moved 15 solution energies by 0.05 eV on average (1.4% of their size, and 0.19 eV at most). VASP in our DFT code's place moved 9 solution energies by 0.01 eV on average (0.3% of their size, and 0.03 eV at most).", "doubts": ["Some of these results are doubtful; see the notes after them."], "host": {"name": "NiAl", "structure": "CsCl type", "space_group": "Pm-3m (221)", "r²SCAN lattice constants, Å": [2.864, 2.864, 2.864], "r²SCAN bulk modulus, GPa": 176, "supercell": "108 sites, at least 12.15 Å from their images", "formation energy, eV per atom": {"r²SCAN": -0.67, "PBEsol": -0.67, "RPBE": -0.64, "optB86b-vdW": -0.66}, "r²SCAN mean Bader charges, e": {"Ni": -1.94, "Al": 1.94}, "r²SCAN chemical potentials, in eV from the pure elements'": {"Ni-rich": {"Ni": 0.0, "Al": -1.35}, "Al-rich (where Ni vacancies cost nothing)": {"Ni": -1.06, "Al": -0.29}}}, "sites": {"on the Ni site": {"solution energy, eV": {"against pure Ni": {"r²SCAN": 6.2, "PBEsol": 5.72, "RPBE": 5.38, "optB86b-vdW": 5.59}, "Ni-rich": {"r²SCAN": 6.2, "PBEsol": 5.72, "RPBE": 5.38, "optB86b-vdW": 5.59}, "Al-rich (where Ni vacancies cost nothing)": {"r²SCAN": 5.15, "PBEsol": 4.6, "RPBE": 4.34, "optB86b-vdW": 4.53}}, "agreement": "r²SCAN, PBEsol, RPBE and optB86b-vdW put its value against pure Ni from 5.38 to 6.20 eV, a spread of 13% of r²SCAN's value.", "in r²SCAN": {"guest's nearest atoms' distances, Å": {"Al": [2.78, 2.78, 2.78, 2.78, 2.78, 2.78, 2.78, 2.78], "Ni": [2.87, 2.87, 2.87, 2.87, 2.88, 2.88]}, "guest's Bader charge, e": 0.48, "guest's Bader volume, Å³": 19.2, "guest's moment, μB": 0.0, "relaxation volume, Å³": 27.4, "those distances in the perfect crystal, Å": {"Al": [2.48, 2.48, 2.48, 2.48, 2.48, 2.48, 2.48, 2.48], "Ni": [2.86, 2.86, 2.86, 2.86, 2.86, 2.86]}, "guest's distance from the site, Å": 0.01, "largest move of a host atom, Å": 0.3, "strain energy of the fixed cell, eV": 0.33, "atoms around the guest (x y z from it, Å)": "Al -1.61 -1.60 1.60; Al 1.61 -1.60 1.60; Al -1.61 -1.60 -1.61; Al 1.61 -1.60 -1.61; Al 1.60 1.61 1.60; Al -1.60 1.61 1.60; Al -1.60 1.61 -1.60; Al 1.60 1.61 -1.60; Ni 0.00 -2.87 0.00; Ni -2.87 0.01 0.00; Ni 2.87 0.01 0.00; Ni 0.00 0.01 -2.87; Ni 0.00 0.01 2.88; Ni 0.00 2.88 0.00"}}, "on the Al site": {"solution energy, eV": {"against pure Al": {"r²SCAN": 4.21, "PBEsol": 3.71, "RPBE": 3.56, "optB86b-vdW": 3.6}, "Ni-rich": {"r²SCAN": 2.86, "PBEsol": 2.37, "RPBE": 2.29, "optB86b-vdW": 2.29}, "Al-rich (where Ni vacancies cost nothing)": {"r²SCAN": 3.92, "PBEsol": 3.48, "RPBE": 3.33, "optB86b-vdW": 3.35}}, "agreement": "r²SCAN, PBEsol, RPBE and optB86b-vdW put its value against pure Al from 3.56 to 4.21 eV, a spread of 15% of r²SCAN's value.", "in r²SCAN": {"guest's nearest atoms' distances, Å": {"Ni": [2.64, 2.64, 2.64, 2.64, 2.64, 2.64, 2.64, 2.64], "Al": [3.0, 3.0, 3.0, 3.0, 3.0, 3.0]}, "guest's moment, μB": 0.0, "relaxation volume, Å³": 20.1, "those distances in the perfect crystal, Å": {"Ni": [2.48, 2.48, 2.48, 2.48, 2.48, 2.48, 2.48, 2.48], "Al": [2.86, 2.86, 2.86, 2.86, 2.86, 2.86]}, "guest's distance from the site, Å": 0.0, "largest move of a host atom, Å": 0.16, "strain energy of the fixed cell, eV": 0.18, "atoms around the guest (x y z from it, Å)": "Ni 1.53 1.52 1.53; Ni -1.52 -1.53 -1.53; Ni -1.53 1.53 1.53; Ni 1.53 -1.52 -1.53; Ni 1.53 -1.52 1.53; Ni -1.53 -1.53 1.53; Ni -1.53 1.53 -1.53; Ni 1.53 1.52 -1.53; Al 0.00 0.00 -3.00; Al 0.00 0.00 3.00; Al 0.00 -3.00 0.00; Al -3.00 0.00 0.00; Al 0.00 3.00 0.00; Al 3.00 0.00 0.00"}}}, "compared": {"Ni-rich": {"lowest of these sites": {"r²SCAN": "Al site", "PBEsol": "Al site", "RPBE": "Al site", "optB86b-vdW": "Al site"}, "each route's highest saddle over the guest on its lowest site, or in a pair with a vacancy where that lies lower, eV": {"by Ni vacancies": {"r²SCAN": 6.86, "PBEsol": 6.6, "RPBE": 6.31, "optB86b-vdW": 6.57}, "by Al vacancies": {"r²SCAN": 3.21, "PBEsol": 2.95, "RPBE": 2.75, "optB86b-vdW": 2.83}}, "such a pair's depth under the lowest site, with its vacancy paid for and with no clusters, eV": {"on Al sites": {"r²SCAN": 0.97, "PBEsol": 0.81, "RPBE": 0.93, "optB86b-vdW": 0.94}}, "lowest of these routes": {"r²SCAN": "by Al vacancies", "PBEsol": "by Al vacancies", "RPBE": "by Al vacancies", "optB86b-vdW": "by Al vacancies"}}, "Al-rich (where Ni vacancies cost nothing)": {"lowest of these sites": {"r²SCAN": "Al site", "PBEsol": "Al site", "RPBE": "Al site", "optB86b-vdW": "Al site"}, "each route's highest saddle over the guest on its lowest site, or in a pair with a vacancy where that lies lower, eV": {"by Ni vacancies": {"r²SCAN": 2.78, "PBEsol": 2.44, "RPBE": 2.32, "optB86b-vdW": 2.43}, "by Al vacancies": {"r²SCAN": 3.35, "PBEsol": 3.26, "RPBE": 2.92, "optB86b-vdW": 2.95}}, "such a pair's depth under the lowest site, with its vacancy paid for and with no clusters, eV": {"on Ni sites": {"r²SCAN": 0.06, "PBEsol": -0.02, "RPBE": 0.05, "optB86b-vdW": -0.07}}, "lowest of these routes": {"r²SCAN": "by Ni vacancies", "PBEsol": "by Ni vacancies", "RPBE": "by Ni vacancies", "optB86b-vdW": "by Ni vacancies"}}}, "notes_on_the_results": {"doubts": ["In r²SCAN the guest and a vacancy on the Ni sites still attract by 0.33 eV when 4.05 Å apart. If that comes from the cell's size, that site's solution, binding and activation energies are off by up to as much.", "The route by Ni vacancies has doubts, which its own record lists.", "The route by Al vacancies has doubts, which its own record lists."]}, "run_times": ["r²SCAN relaxation of the perfect supercell, in our DFT code (108 atoms): 32 s on 16 vCPUs (AMD EPYC).", "r²SCAN single points at the full cutoff, on the fine mesh with a search for lower electronic states, and on the coarse mesh, in our DFT code (108 atoms): 1,017 s on 16 vCPUs (AMD EPYC).", "single points in PBEsol, RPBE, optB86b-vdW, in our DFT code (108 atoms): 93 s on 8 vCPUs (AMD EPYC).", "relaxations of a reference crystal or molecule in each functional, in our DFT code, 8 runs (1 to 4 atoms): 6 to 32 s each on 8 vCPUs (AMD EPYC, Intel Xeon).", "a search for single sites' forms with the learned potential PET-OMat-S 1.0, which only proposes structures, 2 runs (108 atoms): 55 to 56 s each on 4 vCPUs (AMD EPYC, Intel Xeon).", "r²SCAN relaxations of one site, in our DFT code, 2 runs (108 atoms): 37 to 53 s each on 8 vCPUs (AMD EPYC).", "r²SCAN single points at the full cutoff, on the fine mesh with a search for lower electronic states, and on the coarse mesh, in our DFT code, 2 runs (108 atoms): 47 to 48 s each on one H100.", "single points in PBEsol, RPBE, optB86b-vdW, in our DFT code, 2 runs (108 atoms): 11 to 17 s each on one H100."]}